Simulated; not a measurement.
{"property": "how strain changes a hop's barrier", "host": "wurtzite GaN", "formula": "GaN", "defect": "Hf on a site of Ga paired with a vacancy of Ga", "symbol": "Hf_Ga–v_Ga", "method": "Plane-wave PAW DFT, in a supercell of 156 sites with one k-point away from Γ, Gaussian smearing of 0.01 eV and no symmetry, at 0 K and without vibrations, dispersion or spin–orbit coupling. The starts are the lowest form and the highest saddle of the lowest path for long-range travel that a search with elastic bands had found in r²SCAN, without strain and with an older build. That path keeps the vacancy within 4.5 Å of the guest. r²SCAN relaxed the atoms to 0.005 eV/Å without strain, and to 0.01 at each strain of the series. The saddle, to twice those forces, came from a minimum-mode search that tested its curvature and order once but not its ends, and was mostly followed by relaxations across that mode and our own Newton steps along it. HSE06 and PBEsol each moved the atoms again, without strain. Each method has its own lattice and elastic constants, and its cutoff's middle is 570 eV in r²SCAN, 510 eV in HSE06 and 510 eV in PBEsol. Each relaxed cell was searched for lower electronic states. A strained one starts from the unstrained structure and magnetic order, so another form may come lower under strain. Dipoles come from the stress less the perfect supercell's, averaged over the defect's own symmetry. Charged formation energies have Kumagai and Oba's correction, with r²SCAN's static permittivity and its slope in the strain. Their dipoles take the band edge's own slope, in place of the program's estimated offset. A barrier is a plain difference of energies.", "known_error": "This kind missed its check against measurements. The main methods missed five measured migration volumes, all small, by 93% of their mean size on average. Only one was in a host with a gap, germanium, where r²SCAN has the right sign but over twice the size. No saddle's anisotropy was checked. A migration volume can depend on the supercell's size, mostly in oxides and Ge. In r²SCAN a larger supercell changed 13 of 77 migration volumes by over 10% and 0.5 Å³, with a median of 19% among those. Ten of them were among the 32 in oxides, and two among the five in Ge.", "definitions": "Strain and stress are positive in tension. The conventional cell's a lies along x and its b in the plane of x and y, and tensors are listed as xx, yy, zz, yz, xz and xy. The elastic dipole is minus the formation energy's slope in the strain, with the atoms' chemical potentials fixed. The relaxation volume is that energy's slope in the pressure, where 1 Å³ is 6.24 meV/GPa. It's the crystal's change of volume at a fixed number of sites. An atom's listed neighbours are only its nearest, and may leave out bonds that are over about a tenth longer. So these volumes and the series leave out the new site that a vacancy's atom may take elsewhere, which its formation volume and enthalpy would include. A charged defect's values depend on where its electrons go, and have the Fermi level tied to the valence band's top unless they name the conduction band. Where a strain splits either edge, dipoles and slopes take its mean. The barrier is the saddle's energy over the lowest form's, which needn't lie beside it, and leaves out the defect's formation. The migration dipole is the saddle's less the mean over the lowest form's orientations, and a positive migration volume means that pressure raises the barrier. Under biaxial strain the crystal is a film on the named plane with a free face, and under uniaxial stress a bar along the named direction with free sides, both by linear elasticity. Slopes are for the printed orientation under each equivalent plane or direction. The series takes at each sign the one that lowers the energy most, as if the defect could turn, and does so for the form and the saddle separately, so it gives the easiest copy of this hop, which needn't be enough for long-range travel. The barrier's slopes hold only while a strain splits the lowest form's orientations by less than kT.", "notes": ["Another form lay within 0.15 eV of the lowest, and could fall below it under strain.", "Another path's top lay within 0.15 eV of this saddle, and could come lower under strain.", "This charge needn't be the stable one at a given Fermi level.", "Without strain, one such path runs only within one plane, or any equivalent one, and the search found none as low that spreads further."], "host_crystal": {"space_group": "P6_3mc", "a_b_c_Å": {"r²SCAN": [3.184, 3.184, 5.184], "HSE06": [3.185, 3.185, 5.178], "PBEsol": [3.183, 3.183, 5.185]}, "volume_per_atom_Å3": {"r²SCAN": 11.38, "HSE06": 11.37, "PBEsol": 11.37}, "bulk_modulus_GPa": {"r²SCAN": 196, "HSE06": 199, "PBEsol": 189}, "elastic_constants_in_r²SCAN_GPa": {"C11": 362, "C12": 133, "C13": 94, "C33": 400, "C44": 98, "C66": 115}, "band_gap_eV": {"r²SCAN": 2.37, "HSE06": 3.22, "PBEsol": 1.89}, "gap_under_pressure_meV_per_GPa": {"r²SCAN": 35.7, "HSE06": 38.6, "PBEsol": 34.9}}, "lowest_form": {"charge": -2, "net_spin_μB": 0, "structure_in_r²SCAN": {"point_group_within_0.1_Å": "m", "in_words": "One Hf has 4 N at 1.93 to 2.14 Å, and lies 0.24 Å from a site of Ga, which in the perfect crystal has 4 neighbours at a mean 1.95 Å. A site of Ga, which in the perfect crystal has 4 neighbours at a mean 1.95 Å, is empty, with 4 N at 2.10 to 2.16 Å from its middle.", "nearest_atoms_Å": ["Hf -0.78 0.45 1.18", "N 0.89 -0.51 0.98", "N -2.53 -0.54 0.74", "N -0.79 2.46 0.74", "N -0.97 0.56 -1.73", "N 0.78 -2.46 -1.86", "N 2.52 0.56 -1.86", "N -0.83 0.48 3.32"]}, "Bader_charges_and_volumes_in_r²SCAN": "Hf +2.34 e and 11.9 Å³; the perfect host's Ga +1.67 e and 9.2 Å³; the perfect host's N -1.67 e and 13.6 Å³", "elastic_dipole_eV": {"r²SCAN": [11.6, 12.4, 4.4, -0.7, 1.2, 0.7], "HSE06": [13.3, 14.0, 4.9, -0.7, 1.3, 0.7], "PBEsol": [10.5, 11.2, 3.7, -0.6, 1.1, 0.6]}, "relaxation_volume_Å3": {"r²SCAN": 7.7, "HSE06": 8.6, "PBEsol": 7.2}, "relaxation_volume_with_the_Fermi_level_at_the_conduction_band_Å3": {"r²SCAN": -3.7, "HSE06": -3.7, "PBEsol": -4.0}}, "saddle": {"charge": -2, "net_spin_μB": 0, "structure_in_r²SCAN": {"point_group_within_0.1_Å": "m", "in_words": "One Hf has 4 N at 1.97 to 2.07 Å, and lies on a site of Ga, which in the perfect crystal has 4 neighbours at a mean 1.95 Å. One Ga lies between the sites, with 1 N at 1.79 Å, 2 N at 2.06 to 2.08 Å and 1 Ga at 2.54 Å. A site of Ga, which in the perfect crystal has 4 neighbours at a mean 1.95 Å, is empty, with 4 N at 2.01 to 2.10 Å from its middle. A site of Ga, which in the perfect crystal has 4 neighbours at a mean 1.95 Å, is empty, with 4 N at 2.01 to 2.09 Å from its middle.", "nearest_atoms_Å": ["Ga 0.54 0.32 -0.67", "Hf -0.74 -0.43 1.94", "N -0.87 -0.51 -1.39", "N 0.96 -1.26 1.40", "N -0.61 1.46 1.40", "N 2.46 -0.23 -1.25", "N 1.04 2.24 -1.25", "N -0.71 -0.41 4.01", "N -2.43 -1.41 1.27", "N -2.41 2.42 -1.31", "N 0.90 -3.31 -1.32", "Ga 2.74 1.57 -0.62"]}, "Bader_charges_and_volumes_in_r²SCAN": "Hf +2.28 e and 11.8 Å³; Ga +1.59 e and 10.3 Å³", "elastic_dipole_eV": {"r²SCAN": [13.6, 4.8, 12.7, 1.9, 3.2, 7.6], "HSE06": [15.3, 6.2, 13.7, 1.8, 3.2, 7.8], "PBEsol": [12.2, 3.8, 11.3, 1.8, 3.0, 7.3]}, "relaxation_volume_Å3": {"r²SCAN": 8.5, "HSE06": 9.5, "PBEsol": 7.7}, "relaxation_volume_with_the_Fermi_level_at_the_conduction_band_Å3": {"r²SCAN": -2.9, "HSE06": -2.9, "PBEsol": -3.5}}, "hop": {"largest_moves_between_its_ends": "Ga by (1.6, -2.8, 0.0) Å", "barrier_eV": {"r²SCAN": 2.52, "HSE06": 2.6, "PBEsol": 2.35}, "migration_dipole_eV": {"r²SCAN": [1.7, -7.2, 8.3, 1.9, 3.2, 7.6], "HSE06": [1.7, -7.4, 8.8, 1.8, 3.2, 7.8], "PBEsol": [1.4, -7.0, 7.6, 1.8, 3.0, 7.3]}, "migration_volume_Å3": {"r²SCAN": 0.8, "HSE06": 0.9, "PBEsol": 0.6}, "slopes_of_the_barrier": {"meV_per_%_of_biaxial_strain": {"(0 0 1)": {"r²SCAN": 94, "HSE06": 99, "PBEsol": 92}}, "meV_per_%_of_strain_under_uniaxial_stress": {"[1 0 0], [1 1 0]": {"r²SCAN": -27, "HSE06": -26, "PBEsol": -25}, "[0 1 0]": {"r²SCAN": 149, "HSE06": 153, "PBEsol": 143}}}, "classical_rates_with_an_assumed_prefactor_of_1e13_per_s": {"at_400_°C": {"log10_of_hops_per_s": {"r²SCAN": -5.9, "HSE06": -6.5, "PBEsol": -4.6}, "factor_at_1_GPa_of_pressure": {"r²SCAN": 0.92, "HSE06": 0.91, "PBEsol": 0.94}, "range_of_the_methods_in_decades": 1.9}, "at_1000_°C": {"log10_of_hops_per_s": {"r²SCAN": 3.0, "HSE06": 2.7, "PBEsol": 3.7}, "factor_at_1_GPa_of_pressure": {"r²SCAN": 0.96, "HSE06": 0.95, "PBEsol": 0.97}, "range_of_the_methods_in_decades": 1.0}}}, "agreement_of_the_methods": "Each of the defect's volumes and slopes has 3 methods. Of the 8 that aren't close to zero, they agree on every sign, and their range is a median 12% of the largest size.", "series_in_r²SCAN": {"hydrostatic_pressure": {"volume_change_%": [-1.5, 0.0, 1.5], "pressure_GPa": [3.05, 0.0, -2.84], "lowest_form": {"mean_distance_from_Hf_to_its_4_nearest_N_Å": [2.049, 2.049, 2.052], "mean_distance_from_an_empty_site_of_Ga_to_its_neighbours_Å": [2.093, 2.127, 2.16]}, "saddle": {"mean_distance_from_Hf_to_its_4_nearest_N_Å": [2.015, 2.021, 2.027], "mean_distance_from_an_empty_site_of_Ga_to_its_neighbours_less_any_that_has_left_its_site_Å": [2.032, 2.056, 2.082]}, "barrier_eV": [2.533, 2.519, 2.504]}, "biaxial_strain_on_(0 0 1)": {"strain_%": [-2.0, -1.0, 0.0, 1.0, 2.0], "stress_GPa": [-9.67, -4.67, 0.0, 4.32, 8.31], "volume_change_per_unit_strain": 1.53, "lowest_form": {"mean_distance_from_Hf_to_its_4_nearest_N_Å": [2.023, 2.035, 2.049, 2.066, 2.085], "mean_distance_from_an_empty_site_of_Ga_to_its_neighbours_Å": [2.064, 2.096, 2.127, 2.157, 2.186]}, "saddle": {"mean_distance_from_Hf_to_its_4_nearest_N_Å": [2.008, 2.014, 2.021, 2.029, 2.037], "mean_distance_from_an_empty_site_of_Ga_to_its_neighbours_less_any_that_has_left_its_site_Å": [2.008, 2.032, 2.056, 2.082, 2.105]}, "barrier_eV": [2.325, 2.423, 2.519, 2.611, 2.699]}, "uniaxial_stress_along_[1 0 0]_unless_another_is_named": {"strain_%": [-1.0, 0.0, 1.0], "stress_GPa": [-3.1, 0.0, 2.98], "volume_change_per_unit_strain": 0.52, "lowest_form": {"direction": ["[1 0 0]", null, "[1 1 0]"], "mean_distance_from_Hf_to_its_4_nearest_N_Å": [2.044, 2.049, 2.055], "mean_distance_from_an_empty_site_of_Ga_to_its_neighbours_Å": [2.117, 2.127, 2.137]}, "saddle": {"direction": ["[0 1 0]", null, "[1 0 0]"], "mean_distance_from_Hf_to_its_4_nearest_N_Å": [2.02, 2.021, 2.024], "mean_distance_from_an_empty_site_of_Ga_to_its_neighbours_less_any_that_has_left_its_site_Å": [2.048, 2.056, 2.064]}, "barrier_eV": [2.375, 2.519, 2.504]}}, "run_times": ["r²SCAN relaxation and search for lower states of the perfect supercell, in the DFT code (156 atoms): 181 s on 8 vCPUs (AMD EPYC).", "r²SCAN relaxation and search for lower states, in the DFT code (155 atoms): 272 s on 8 vCPUs (AMD EPYC).", "r²SCAN relaxations and searches for lower states under strain of the perfect supercell, in the DFT code, 5 runs (156 atoms): 207 to 513 s each on 8 vCPUs (AMD EPYC).", "r²SCAN relaxations and searches for lower states under strain, in the DFT code (155 atoms): 2,014 s on 8 vCPUs (AMD EPYC).", "r²SCAN saddle search and search for lower states, in the DFT code (155 atoms): 1,912 s on 8 vCPUs (Intel Xeon).", "r²SCAN saddle searches and searches for lower states under strain, in the DFT code (155 atoms): 2,160 s on 8 vCPUs (AMD EPYC).", "HSE06 relaxation and search for lower states of the perfect supercell, in the DFT code (156 atoms): 30 s on one H200.", "HSE06 relaxation and search for lower states, in the DFT code (155 atoms): 39 s on one H200.", "HSE06 saddle search and search for lower states, in the DFT code (155 atoms): 31 s on one H200.", "PBEsol relaxation and search for lower states of the perfect supercell, in the DFT code (156 atoms): 77 s on 8 vCPUs (AMD EPYC).", "PBEsol relaxation and search for lower states, in the DFT code (155 atoms): 101 s on 8 vCPUs (AMD EPYC).", "PBEsol saddle search and search for lower states, in the DFT code (155 atoms): 106 s on 8 vCPUs (AMD EPYC)."]}